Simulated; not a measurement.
{"film": "amorphous Nb₂O₅", "guest": "Zr", "method": "Plane-wave PAW DFT in our DFT code, at Γ, in fixed periodic cells with one added atom of the guest. Many starts were proposed by a learned potential, and r²SCAN found every structure here, with a cutoff of 330 eV, coarse grids and a held total spin. Energies are single points at those structures, with a free spin and the program's search for lower electronic states, in r²SCAN, r²SCAN+rVV10 and PBEsol at 570 eV, and in HSE06 and DD-PBE0 at 510 eV. (The cutoffs are smooth, and the program's warnings quote their upper ends, 10% higher.) Another method may prefer another site, spin or path than r²SCAN's. DD-PBE0 is PBE0 with 1/ε∞ of exact exchange, here 0.21. A full shell with a wide gap was tested for a magnetic state only in r²SCAN. There is no spin–orbit coupling, and no thermal or zero-point term. A cell's highest filled and lowest empty Kohn–Sham levels are given where they lie at the guest, shifted for its images, which can put them outside the gap.", "cells": "The film is modelled by 6 periodic cells, with no surface, which were chosen from 8 for a low energy and a wide gap. First the learned potential PET-MAD-S 1.6 quenched them from the melt at a median rate of about 60 K/ps, with springs to keep hot anions from pairing. r²SCAN, in an earlier build of our DFT code, then aged each by keeping whichever of over 100 local disturbances lowered it, and r²SCAN+rVV10 relaxed it to zero stress. This record uses 2 of them.", "check_against_measurements": "We found no measured energy of solution or charge level to check these against. Ten ions' bonds in silica, two silicate glasses and As₂Se₃ were a mean of 3.7% from those in X-ray absorption, and mostly too long, which missed our mark of 3%. The measured ions have compensating charges nearby, which these lack, and six are in a glass of another composition.", "known_errors": "Cells scatter by a median 0.14 eV, and in 10 trials another seed's first search moved the stablest energy by a mean of 0.15 eV (each about 6% of a typical one), and at worst by 0.65 eV. In cells four times as large, 9 energies at charge +1 moved by a mean of 0.02 eV (about 1%), 16 at +2 by 0.10 eV (2%), and 10 at higher charges by 0.25 eV (5%), and at worst by 0.53 eV. About a tenth of charged sites have a potential that is centred away from the guest, and can be further off. VASP's r²SCAN, at the same structures, differed from 21 energies of solution by a mean of 0.04 eV (1.5%). A search twice as hard found a site over 0.1 eV lower for 16 of 81 charges, and ended that much higher for 3. Real films have rarer and deeper sites, and other defects, than a few small cells do, and their density may differ.", "film_alone": {"atoms_in_a_cell": {"Nb": 30, "O": 75}, "density_g_per_cm3": 4.68, "r²SCAN_permittivity_at_Γ_as_a_median_of_three_cells": {"static": 28.26, "optical": 4.8}, "gap_at_Γ_eV": {"r²SCAN": 3.12, "r²SCAN+rVV10": 3.12, "PBEsol": 2.72, "HSE06": 4.12, "DD-PBE0": 4.53}}, "definitions": "An energy of solution is that of moving one atom from its own crystal (hcp Zr, relaxed in each semilocal method on a dense mesh), or from the vacuum, to the lowest site found in a cell. Any electrons go to or from the middle of that method's gap. A real contact sets another Fermi level, and each eV higher adds the charge × 1 eV, so a negative energy needn't mean that the metal dissolves. A charge is the whole cell's, and needn't be the guest's oxidation state. Its images are corrected by Kumagai and Oba's scheme. Charges from 0 to +4 were tried. A learned potential relaxed over 100 starts in a cell, in its voids and its bonds, and at each charge r²SCAN relaxed the lowest few and some others. In cell 1 r²SCAN also started from low sites found there for Ru and Hf. In cell 2 r²SCAN also started from low sites found there for Hf, Pt and Mn. The guest replaces no atom, so a slow reaction with the film could end lower. A charge has values only if r²SCAN leaves no loose electron, hole or spin in the film in at least half of the cells, though the film's own bonds may take up or give a pair of electrons. A level under 0 or over the gap lies in a band. Two of the film's atoms count as bonded up to 0.33 Å over their covalent radii's sum, unless both are Si, Ge, B or P and they share two or more N, O or C neighbours. A bond is listed as broken or made only if their distance also changes by over 0.5 Å, and a metal's contacts with metals, Si or Ge aren't listed.", "stablest_charge_at_mid-gap": {"r²SCAN": "+4", "r²SCAN+rVV10": "+4", "PBEsol": "+4", "HSE06": "+4", "DD-PBE0": "+4"}, "its_mean_energy_of_solution_eV": {"from_its_crystal": {"r²SCAN": -9.97, "r²SCAN+rVV10": -10.12, "PBEsol": -9.06}, "from_the_free_atom": {"r²SCAN": -15.64, "r²SCAN+rVV10": -16.07, "PBEsol": -15.84, "HSE06": -16.24, "DD-PBE0": -16.11}}, "references'_moments_μB": {"the_free_atom": 4.0}, "methods_agree_on": {"the_sign_from_its_crystal": true, "the_sign_from_the_free_atom": true}, "by_charge": {"+4": {"mean_from_its_crystal_eV": {"r²SCAN": -9.97, "r²SCAN+rVV10": -10.12, "PBEsol": -9.06}, "mean_from_the_free_atom_eV": {"r²SCAN": -15.64, "r²SCAN+rVV10": -16.07, "PBEsol": -15.84, "HSE06": -16.24, "DD-PBE0": -16.11}, "r²SCAN_lowest_sites": {"cell 1": {"from_its_crystal_eV": -9.35, "charge_correction_in_that_eV": 0.73, "film's_bonds_changed": {"broken": {"Nb–O": 12}, "made": {"Nb–O": 7}}, "neighbours_Å": "O 2.05, O 2.09, O 2.13, O 2.21, O 2.22, O 2.27, O 2.34, O 2.56", "guest's_Bader_charge_e": 2.71, "cell's_moment_μB": 0, "atoms_within_3.6_Å_of_the_guest_xyz": "O 0.21 -1.39 1.49; O 1.10 -1.26 -1.25; O 0.55 1.34 1.56; O -1.83 -1.14 -0.46; O -1.70 1.44 0.05; O 1.18 1.68 -0.97; O -0.88 0.41 -2.13; O 2.53 0.07 0.41; Nb -2.79 0.34 -1.52; Nb 2.28 2.19 0.68; Nb 0.26 -1.34 -3.12; Nb 0.51 1.91 -2.78; Nb 3.14 -1.29 -0.64"}, "cell 2": {"from_its_crystal_eV": -10.59, "charge_correction_in_that_eV": 0.51, "film's_bonds_changed": {"broken": {"Nb–O": 15}, "made": {"Nb–O": 13}}, "neighbours_Å": "O 2.11, O 2.12, O 2.15, O 2.15, O 2.17, O 2.19, O 2.22, O 2.99", "guest's_Bader_charge_e": 2.75, "cell's_moment_μB": 0, "atoms_within_3.6_Å_of_the_guest_xyz": "O -0.07 0.82 -1.95; O -0.43 2.05 0.32; O -0.52 -2.00 -0.60; O 1.52 -0.16 1.52; O -2.14 0.14 -0.35; O 1.62 -0.92 -1.15; O -0.87 -0.71 1.91; O 2.61 1.44 -0.22; Nb -0.24 2.80 -1.78; Nb 0.56 -0.05 3.30; Nb -1.29 -3.05 0.74; Nb 1.24 -2.70 -1.74; O -0.34 1.48 3.14"}}}}, "charges_with_no_value": {"0": "In r²SCAN an electron lies in the film, away from the guest, in most or all of the cells.", "+1": "In r²SCAN an electron lies in the film, away from the guest, in most or all of the cells.", "+2": "In r²SCAN an electron lies in the film, away from the guest, in most or all of the cells.", "+3": "In r²SCAN an electron lies in the film, away from the guest, in most or all of the cells."}, "run_times": ["the guest's starting places, by geometry alone, 2 runs: 6 to 8 s each on 4 vCPUs (AMD EPYC 9755).", "relaxations with a learned potential, and not DFT, 20 runs (106 atoms): 4 to 20 s each on one shared H100.", "relaxations at each charge, in r²SCAN at the searches' cutoff, in our DFT code, 2 runs (106 atoms): 85 to 110 s each on one H100.", "relaxations at each charge, in r²SCAN at the searches' cutoff, in our DFT code, 3 runs (106 atoms): 1 to 128 s each on 4 vCPUs (AMD EPYC 9755).", "relaxations of the film with the guest taken out, in r²SCAN at the searches' cutoff, in our DFT code, 4 runs (105 atoms): 101 to 231 s each on 4 vCPUs (AMD EPYC 9755).", "single points in r²SCAN, with the search for lower states, in our DFT code, 3 runs (105 atoms): 113 to 201 s each on 8 vCPUs (AMD EPYC 9755).", "single points in r²SCAN, then r²SCAN+rVV10, then PBEsol, with the search for lower states, in our DFT code, 4 runs (105 to 106 atoms): 90 to 193 s each on 8 vCPUs (AMD EPYC, AMD EPYC 9755, Intel Xeon).", "single points in HSE06, then DD-PBE0, with the search for lower states, in our DFT code, 2 runs (105 atoms): 14 to 19 s each on one H200.", "single points in HSE06, then DD-PBE0, with the search for lower states, in our DFT code, 2 runs (106 atoms): 15 s each on one H100.", "the free atom in r²SCAN, in our DFT code (1 atoms): 1,480 s on 8 vCPUs (AMD EPYC 9755).", "the free atom in r²SCAN+rVV10, in our DFT code (1 atoms): 1,393 s on 8 vCPUs (AMD EPYC 9755).", "the free atom in PBEsol, in our DFT code (1 atoms): 1,204 s on 8 vCPUs (AMD EPYC 9755).", "the free atom in HSE06, in our DFT code (1 atoms): 2,988 s on 8 vCPUs (AMD EPYC 9755).", "the free atom in DD-PBE0, in our DFT code (1 atoms): 1,413 s on 8 vCPUs (AMD EPYC 9755).", "the guest's own crystal, relaxed in r²SCAN, in our DFT code (2 atoms): 22 s on 8 vCPUs (AMD EPYC 9755).", "the guest's own crystal, relaxed in r²SCAN+rVV10, in our DFT code (2 atoms): 23 s on 8 vCPUs (AMD EPYC 9755).", "the guest's own crystal, relaxed in PBEsol, in our DFT code (2 atoms): 19 s on 8 vCPUs (AMD EPYC 9755)."]}